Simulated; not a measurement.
{"formula": "LaEuI4", "space_group": "C2/c", "property": "altermagnetism and spin splitting", "method": {"name": "r²SCAN+rVV10", "program": "dft", "known_error": "Its classing of a given order agreed with a second analysis for all 137 antiferromagnets in our tests, so it is as sure as the calculated order and structure."}, "notes": ["The values leave out spin–orbit coupling.", "The remaining notes are on the crystal's structure and ground state.", "r²SCAN can make the volume of a compound of divalent Eu 5% too small.", "r²SCAN puts europium's filled 4f states too high, so the real gap may be much wider than r²SCAN's. The ground state leaves out spin–orbit coupling, which may narrow or close its gap.", "r²SCAN+rVV10 can choose the wrong magnetic order, or give one to a crystal that really has none."], "structure": {"cell": {"a": 10.196, "b": 14.754, "c": 7.452, "beta": 125.15}, "sites": [["La", "4e", 0, 0.0003, 0.25], ["Eu", "4e", 0, 0.6348, 0.25], ["I", "8f", 0.1248, 0.1803, 0.0926], ["I", "8f", 0.1912, 0.4377, 0.2597]], "relaxed_in": "r²SCAN+rVV10", "starting_structure": "a measured one from the Crystallography Open Database"}, "values": {"is_altermagnet": false, "largest_spin_moment_within_a_sphere_μB": 6.95}, "ground_state": {"method": "r²SCAN+rVV10", "program": "dft", "energy_above_hull_meV_per_atom": 0, "magnetic_order": "antiferromagnetic"}, "notes_on_the_results": {"notes": ["In the calculated order, spins are opposed in 1/4 of the Eu–Eu pairs at 5.44 Å and in none at 7.45 Å. The real crystal's pattern can be another.", "It isn't an altermagnet, since a translation takes one spin's atoms to the other's, which makes the two spins' bands the same at every k-point. None of the orders that were searched is one."]}}